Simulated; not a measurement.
{"formula": "ScFeGe", "space_group": "P4/nmm", "property": "magnetic moments under pressure", "method": {"name": "r²SCAN, from cells of slightly less and more volume with the shape and atoms relaxed, at 0 K", "program": "dft", "known_error": "In our tests of r²SCAN on three strongly magnetic metals, the net moment's fall with pressure was within 12% of the measured one in two of them, but three times too small in YFe₂, and in 29 crystals whose d ln m/d ln V was 1 or more, another meta-GGA found no magnetic order in half, and typically differed by a factor of two in the rest."}, "notes": ["The remaining notes are on the crystal's structure and ground state.", "r²SCAN puts the magnetic metals Cr, Fe and Co too low in energy beside many of their compounds, so one that has been made can seem unstable, most of all where that element is among its competing phases.", "r²SCAN can give a metal moments that are too large, or that the real one lacks, and can choose the wrong order."], "caution": "The crystal's structure or ground state is in some doubt; see the notes after the results.", "values": {"log_moment_slope_with_log_volume": 0.58, "hydrostatic_bulk_modulus_GPa": 107}, "structure": {"origin_choice": 2, "cell": {"a": 3.808, "c": 6.876}, "sites": [["Sc", "2c", 0.25, 0.25, 0.3349], ["Fe", "2a", 0.75, 0.25, 0], ["Ge", "2c", 0.25, 0.25, 0.7507]], "relaxed_in": "r²SCAN", "starting_structure": "a calculated one from the Alexandria database"}, "ground_state": {"method": "r²SCAN", "program": "dft", "energy_above_hull_meV_per_atom": 4, "magnetic_order": "antiferromagnetic", "kind_of_order_is_decided_in_this_method": false}, "notes_on_the_results": {"notes": ["With 2% less and more volume (steps of 0.02 in ln V), and the shape and atoms relaxed, in the same magnetic order, the pressure changes by +2.24 and −2.06 GPa, which is a bulk modulus of 107 GPa. Each 1% of volume changes a by 0.34% and c by 0.32%.", "The integral of the spin density's size, which is 1.11 μB per atom, changes by −1.19% when squeezed and by +1.11% when stretched, so d ln m/d ln V is 0.58.", "The remaining notes are on the crystal's structure and ground state.", "The magnetic order is undecided, since the lowest states are too close to rank with confidence."]}, "run_times": {"this_property": ["r²SCAN relaxation in a fixed cell, 5 runs (24 atoms, 242 k-points, spin-polarised): from 89 s (2 steps) to 4.0 min (4 steps) on 16 vCPUs (Intel Xeon), summing to 11 min."]}}